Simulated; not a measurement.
{"formula": "Ba8SrB6N12", "space_group": "Pm-3m", "property": "Seebeck coefficient against doping and temperature", "of": {"carriers": "holes"}, "method": {"name": "Boltzmann equation at a constant relaxation time, on r²SCAN's bands with spin–orbit coupling", "program": "The DFT code and BoltzTraP2 26.3.1", "known_error": "In our only tests with gaps over 1 eV in r²SCAN, on three oxides and TiCoSb, whose gaps reach 2.2 eV, it fell short of all 14 measured coefficients, typically by a third."}, "notes": ["But for a few atoms, the crystal's cell is nearly 2 copies of a smaller one. The smaller cell's bands and phonon branches are folded into this one's zone, so a gap may be direct, or a state or mode lie at Γ, only by that folding.", "BoltzTraP2 interpolated the bands from 31 k-points that symmetry leaves distinct, and misses further points near the edges by about 4 meV.", "Each mass is that of one parabolic band with as many holes and the same conductivity or Seebeck coefficient.", "While one sign of carrier conducts, the coefficient depends on how the relaxation time changes with energy, and not on its length. The second set of values has scattering in proportion to the density of states, which in doped crystals missed measurements by more, nearly always falling short, and sometimes had the wrong sign.", "Doping only moves the Fermi level in the static crystal's bands, which is crude at 10²¹ per cm³. Phonon drag and polarons are left out, and whether the crystal can be so doped or so heated isn't calculated.", "The remaining notes are on the crystal's structure and ground state.", "The gap in r²SCAN is typically 20 to 30% too narrow, by our tests."], "caution": "Some of these results are doubtful; see the notes after them.", "structure": {"cell": {"a": 7.973}, "sites": [["Ba", "8g", 0.2619, 0.2619, 0.2619], ["Sr", "1a", 0, 0, 0], ["B", "3c", 0, 0.5, 0.5], ["B", "3d", 0.5, 0, 0], ["N", "6e", 0.3306, 0, 0], ["N", "6f", 0.1681, 0.5, 0.5]], "relaxed_in": "r²SCAN", "starting_structure": "a calculated one from the Materials Project"}, "values": {"net_doping_per_cm3": [1e+18, 1e+19, 1e+20, 1e+21], "seebeck_coefficient_microvolt_per_K": {"300 K": [623, 426, 242, 107], "600 K": [744, 545, 350, 171], "900 K": [793, 595, 397, 205]}, "seebeck_coefficient_with_scattering_by_density_of_states_microvolt_per_K": {"300 K": [527, 331, 153, 42], "600 K": [648, 450, 258, 99], "900 K": [717, 519, 323, 144]}, "conductivity_over_relaxation_time_1e18_per_ohm_m_s": {"300 K": [0.021, 0.21, 2.1, 19], "600 K": [0.018, 0.18, 1.8, 17], "900 K": [0.015, 0.15, 1.5, 14]}, "fermi_level_below_the_valence_band_top_eV": {"300 K": [-0.11, -0.05, 0.01, 0.12], "600 K": [-0.3, -0.18, -0.06, 0.08], "900 K": [-0.52, -0.34, -0.16, 0.04]}, "conductivity_mass_in_electron_masses": {"300 K": [1.3, 1.3, 1.4, 1.5], "600 K": [1.5, 1.6, 1.6, 1.7], "900 K": [1.8, 1.8, 1.9, 2.0]}, "seebeck_mass_in_electron_masses": {"300 K": [2.7, 2.7, 2.9, 3.9], "600 K": [3.5, 3.5, 3.5, 3.7], "900 K": [3.4, 3.4, 3.4, 3.4]}, "highest_power_factor_over_relaxation_time_1e10_W_per_m_K2_s": {"300 K": 21, "600 K": 49, "900 K": 60}, "doping_at_that_power_factor_per_cm3": {"300 K": 1e+21, "600 K": 1e+21, "900 K": 1e+21}, "seebeck_coefficient_at_that_power_factor_microvolt_per_K": {"300 K": 107, "600 K": 171, "900 K": 205}, "gap_of_these_bands_eV": 2.55}, "ground_state": {"method": "r²SCAN", "program": "dft", "energy_above_hull_meV_per_atom": 0, "magnetic_order": "none"}, "notes_on_the_results": {"notes": ["The bands have a gap of 2.55 eV, against a gap of 2.61 eV without spin–orbit coupling.", "Within 0.3 eV of their top, the valence bands have maxima at Γ (one valley, shared by 2 bands), at Γ (one valley, shared by 2 bands, 0.05 eV lower), at Γ (one valley, 0.10 eV lower) and at Γ (one valley, 0.22 eV lower).", "The highest power factor is sought among the dopings of 10¹⁷ to 10²¹ per cm³ that give the coefficient the carriers' own sign, and leave the Fermi level within 0.5 eV of the gap. At 300, 600 and 900 K it is still rising at one of those limits."]}, "run_times": {"this_property": ["r²SCAN+SOC single point with band energies, 2 runs (27 atoms, 3×3×3 k-mesh): 25 s (bands at 3 k-points) and 76 s (bands at 10 k-points) on 4 vCPUs (Intel Xeon).", "r²SCAN+SOC single point with band energies (27 atoms, 3×3×3 k-mesh, bands at 46 k-points): 45 s on 16 vCPUs (AMD EPYC).", "BoltzTraP2, band interpolation and Boltzmann transport (27 atoms, 19 bands, 31 irreducible k-points): 4 s on 4 vCPUs (AMD EPYC).", "BoltzTraP2, band interpolation and search for valleys (27 atoms, 19 bands, 31 irreducible k-points): 2 s on 4 vCPUs (Intel Xeon).", "Together these used 19 vCPU-minutes."]}}